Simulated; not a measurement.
{"formula": "CsHgPaCl6", "space_group": "P-31c", "property": "Bader charges", "method": {"name": "r²SCAN+rVV10, with Bader's analysis of the density", "program": "our DFT code", "known_error": "In our tests on over 100 crystals, our DFT code's and VASP's mean charges of an element differed by 0.01 e in the median, and by about 0.3 e at most, in perchlorates, where our DFT code's match a calculation with all the electrons."}, "notes": ["A Bader charge is not an oxidation state: in a salt it's usually smaller, and in an alloy it also counts how the atoms share the space.", "Our own script averages the atoms' charges, and gives any maximum of the density on a bond between two like atoms of a non-metal or metalloid to those atoms.", "The values leave out spin–orbit coupling.", "The remaining notes are on the crystal's structure and ground state.", "Few compounds of Pa have been made, so a missing competing phase is likelier than usual.", "Where empty 5f levels set the gap, that in r²SCAN+rVV10 can be far narrower than a hybrid functional's, and we haven't tested it against measurement.", "With spin–orbit coupling a gap in r²SCAN+rVV10 is usually too narrow, so it needn't be nearer the real one than the gap without."], "caution": "The crystal's structure or ground state is in some doubt; see the notes after the results.", "values": {"mean_charges_e": {"Cs": 0.91, "Hg": 0.05, "Pa": 2.65, "Cl": -0.6}, "mean_basin_volumes_Å3": {"Cs": 41.0, "Hg": 45.9, "Pa": 17.6, "Cl": 32.9}}, "structure": {"cell": {"a": 8.891, "c": 9.37}, "sites": [["Cs", "2c", "1/3", "2/3", 0.25], ["Hg", "2b", 0, 0, 0], ["Pa", "2d", "2/3", "1/3", 0.25], ["Cl", "12i", 0.1072, 0.4241, 0.5935]], "relaxed_in": "r²SCAN+rVV10", "starting_structure": "a calculated one from the Alexandria database"}, "ground_state": {"method": "r²SCAN+rVV10", "program": "our DFT code", "energy_above_hull_meV_per_atom": 99, "magnetic_order": "none"}, "notes_on_the_results": {"notes": ["The basins leave out 6% of the cell, where the density is under 0.001 electrons per bohr³.", "The remaining notes are on the crystal's structure and ground state.", "The crystal's relaxation moved far from the starting structure.", "The crystal's strongest bonds, judged by their lengths, formed layers before its relaxation, and now form a three-dimensional network."]}, "run_times": {"this_property": ["Our DFT code, r²SCAN+rVV10 single point with Bader charges (18 atoms, 81 k-points): 32 s on 16 vCPUs (Intel Xeon)."]}}